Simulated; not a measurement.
{"formula": "CeScSb", "space_group": "I4/mmm", "property": "a calculation that gave no result", "of": {"calculation": "harmonic phonons", "settings": {"functional": "r2SCAN", "listed": true, "wide": true}}, "method": {"name": "harmonic phonons, for the crystal as relaxed in r²SCAN+rVV10", "program": "dft"}, "notes": ["The remaining notes are on the crystal's structure and ground state.", "r²SCAN leaves the 4f electron of trivalent Ce at the Fermi level, which can make an insulator a metal. A partly filled 4f shell has several states in r²SCAN, and a calculation can end in one that is up to 0.1 eV per atom above the lowest.", "r²SCAN+rVV10 can give a metal moments that are too large, or that the real one lacks, and can choose the wrong order."], "caution": "Some of these results are doubtful; see the notes after them.", "structure": {"cell": {"a": 4.446, "c": 16.945}, "sites": [["Ce", "4e", 0, 0, 0.1787], ["Sc", "4c", 0, 0.5, 0], ["Sb", "4e", 0, 0, 0.3768]], "relaxed_in": "r²SCAN+rVV10", "starting_structure": "a calculated one from the Materials Project"}, "ground_state": {"method": "r²SCAN+rVV10", "program": "dft", "energy_above_hull_meV_per_atom": 0, "magnetic_order": "ferromagnetic"}, "notes_on_the_results": {"notes": ["The spectrum isn't settled, since shifts of the atoms by about 0.003 Å changed the energy or the moments by more than harmonic forces allow.", "The remaining notes are on the crystal's structure and ground state.", "An estimate puts this formula's other structure higher. It rests on a stored DFT result in the DFT code's r²SCAN, shifted by a fit to the scale of the DFT code's r²SCAN+rVV10. Only the shift depends on a structure that a learned potential relaxed.", "A further run with spin–orbit coupling ended with markedly other moments than the ground state's, which may or may not be the coupling's doing."]}, "run_times": {"this_calculation": ["r²SCAN+rVV10 single point (6 atoms, 512 k-points, spin-polarised): 6.3 min on 4 vCPUs (Intel Xeon).", "r²SCAN+rVV10 single point, 6 runs (6 atoms, 512 k-points, spin-polarised): 16 to 90 min each on 16 vCPUs, summing to 4.3 h.", "r²SCAN+rVV10 single point, with its SCF unconverged, 3 runs (6 atoms, 512 k-points, spin-polarised): 16 to 73 min each on 16 vCPUs (Intel Xeon), summing to 2.3 h.", "Together these used 107 vCPU-hours."]}}